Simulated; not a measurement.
{"formula": "Sr2Zn3Sn", "space_group": "Fmmm", "property": "optical response and colour of a metal", "method": {"name": "r²SCAN", "program": "dft", "known_error": "In our tests on 21 metals, its reflectance near 633 nm missed the measured one by 4 percentage points in the median, but by 19 to 28 in copper, TiN and AuAl₂, and in an earlier test by 38 in VN."}, "notes": ["The spectrum is that of independent particles, without local fields or spin–orbit coupling. The free electrons' damping isn't calculated, but taken as 0.1 eV. The transitions between bands are smeared by 0.1 eV, and their lifetimes, which would smooth peaks and dips, are left out.", "A reflectance is a flat surface's at normal incidence, and the colour is that of its mirror reflection in daylight. They and ε are means over polarisations. The film is free-standing and has that mean ε, and the sunlight is AM1.5G. The sphere is far smaller than the wavelength, and a value for a range is a mean over photon energy. The dip is the lowest clear local minimum from 390 to 750 nm, and its place is only rough.", "The lowest plasmon is taken as the first energy at which ε₁ rises through zero with an ε₂ under 2, or under 5 if that zero is sharp. The strongest peak of energy loss can lie far higher. Over 8 eV ε₁ often grazes zero, so the plasmon can be many eV wide, and another zero could have counted. Its energy hasn't been tested against measurement."], "values": {"unscreened_plasma_energy_of_free_electrons_eV": 2.93, "least_unscreened_plasma_energy_over_polarisations_eV": 2.17, "polarisation_of_plasmon_and_onset": "along b", "lowest_plasmon_eV": 10.99, "interband_onset_eV": null, "reflectance_percent": {"450 nm": 32, "550 nm": 59, "633 nm": 66, "650 nm": 66}, "permittivity_at_633_nm": {"ε1": -9.4, "ε2": 12}, "dip_in_reflectance": {"wavelength_nm": 440, "reflectance_percent": 32}, "interband_ε2": {"0.5 eV": 58, "0.75 eV": 47, "1 eV": 31, "1.25 eV": 29, "1.5 eV": 24, "2 eV": 11, "3 eV": 8.1, "5 eV": 4.2}, "plasmonic_quality_−ε1/ε2_at_633_nm": 0.8, "colour_CIELAB": {"L*": 80, "a*": 0, "b*": 26, "C*": 26}, "sunlight_absorbed_by_an_opaque_piece_percent": 40, "daylight_through_a_10_nm_film_percent": 46, "width_of_hyperbolic_range_eV": 0.0, "absorption_of_a_small_sphere_in_water_um2_per_um3": {"400 to 700 nm": 30, "700 to 1350 nm": 5.5}, "mean_interband_ε2_from_800_to_2500_nm": 37}, "structure": {"cell": {"a": 8.566, "b": 9.287, "c": 15.93}, "sites": [["Sr", "8f", 0.25, 0.25, 0.25], ["Sr", "8g", 0.239, 0, 0], ["Zn", "8i", 0, 0, 0.163], ["Zn", "16m", 0, 0.2459, 0.0801], ["Sn", "8i", 0, 0, 0.3357]], "relaxed_in": "r²SCAN", "starting_structure": "a calculated one from the Alexandria database"}, "ground_state": {"method": "r²SCAN", "program": "dft", "energy_above_hull_meV_per_atom": 63, "magnetic_order": "none"}, "notes_on_the_results": {"notes": ["The free electrons' plasma energy is 2.93 eV (2.2 along a, 3.3 along b and 3.2 along c). The plasmon is given for light polarised along b, where the crystal conducts best. That polarisation's ε₁ first rises through zero at 2.79 eV, but with an ε₂ of 7.5 that is too damped to count as a plasmon. The lowest zero that is sharp, or has little loss, is the plasmon at 10.99 eV.", "Up to 8 eV, the mean ε₂ of the transitions between bands has a local peak of 10 at 3.2 eV. For light polarised along b, the ε₂ of the transitions between bands is already over 1 at 0.3 eV, the lowest energy that is looked at, so no onset is given. A clear window, in which it stays under 1 just above the plasmon, is looked for only where the plasmon lies under 5 eV.", "At 633 nm, depending on the polarisation, it reflects 65% along a, 63% along b and 69% along c, a contrast of 6 points.", "Between 0.5 and 5 eV, a small sphere of it in water absorbs with its most prominent peak at 2.51 eV, where its cross-section for each volume is 43 μm² per μm³ and ε is −3.3 + 5.0i for the polarisation that absorbs most. By 5 eV that cross-section has risen further, to 105. The sphere's plasmon needs ε₁ near −3.5 and a small ε₂.", "From 3.16 eV to 5.65 eV, ε₁ is negative for one polarisation and positive for another, and that is the widest of several such stretches. But to count as hyperbolic it has to be larger in size than ε₂ in both, and no such range is 0.05 eV wide. Within that stretch it comes nearest at 5.28 eV, where ε is 2.0 + 4.8i along a, −3.0 + 3.5i along b and −2.4 + 4.0i along c."]}, "run_times": {"this_property": ["r²SCAN single point with independent-particle optics (12 atoms, 192 k-points, 48-point k-mesh for the optics, 178 bands, k·p interpolation between the k-points): 2.4 min on 4 vCPUs (AMD EPYC)."]}}